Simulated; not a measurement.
{"reaction": "Hf(allyl)(NMe2)3 → Hf(NMe2)3 + allyl", "what": "Loss of allyl from (allyl)tris(dimethylamido)hafnium as a radical, in the gas", "ligands": {"allyl": "allyl", "NMe2": "dimethylamido"}, "about": "Each species is calculated as one uncharged molecule in vacuum, in its lowest form found, whatever its form in a real solid, liquid or vapour. Molecules are chosen to fill series, and some have never been made.", "series": ["Loss of allyl from M(allyl)(NMe2)3 as a radical, in the gas", "Loss of X from Hf(NMe2)3X as a radical, in the gas"], "method": {"program": "The DFT code, in Gaussian basis sets, with all electrons and scalar relativity (X2C).", "structures": "Shapes, conformers and spins were searched with the learned potential OrbMol-v2. The lowest few of each spin were then relaxed in PBE0-D3(BJ), which also gave the harmonic vibrations. That used x2c-TZVPPall on C and H, and the energies' basis on other atoms.", "energies": "Single points on those structures, each with a search for lower electronic states, in x2c-TZVPPall (quadruple zeta from K on) with added diffuse functions, and with no counterpoise correction. Open shells are unrestricted, and so is a singlet where that lowers it. Each species has the spin that is lowest in ωB97M-V, which is the main method. ωB97M(2) is a double hybrid. Its second-order term can fail badly for a partly filled d shell, above all in the first row.", "CCSD(T)": "On restricted Hartree–Fock orbitals, in x2c-TZVPPall, plus MP2's change on going to x2c-QZVPPall with added diffuse functions. Hf to Hg instead have cc-pwCVTZ-PP and cc-pwCVQZ-PP, with core potentials. The valence is correlated, with any shells just under it, and the rest is frozen. It isn't extrapolated to a complete basis. Where CCSD(T)'s reference wasn't Hartree–Fock's lowest determinant, both runs of MP2 kept that reference, by maximum overlap. ", "thermal_terms": "An ideal gas at 1 bar, of rigid rotors with PBE0-D3(BJ)'s unscaled harmonic vibrations. The entropy of modes under about 100 cm⁻¹ is damped by Grimme's formula. Only one conformer counts, so entropies and free energies of floppy molecules are rough. All the methods share these terms, and the spin–orbit shift.", "charges_and_bond_orders": "Intrinsic charges and spin populations come from the DFT code's own form of intrinsic atomic orbitals, and bond orders are Wiberg–Mayer indices in similar orbitals.", "spin_orbit_coupling": "Its shift is that of self-consistent two-component PBE0, in a triple-zeta basis with spin–orbit core potentials on heavy atoms. A light degenerate radical has its first-order lowering instead, and a free F, Cl or Br atom has its hydride's shift plus that lowering (an atom's from the DFT code's built-in PBE atom)."}, "check_against_measurements": "This reaction counts as unchecked, as the check had too few cases like it. On 30 measured transition metals' bond enthalpies (nearly all to F, Cl or methyl, and none of them to Zr or Hf), ωB97M-V is off by a mean of 18 kJ/mol (4.8%), and passes the marks that were set beforehand.", "check_of_the_search": "Of 139 random reactions that were searched again, with 2.5 times the effort and other random starts, 0 of 263 species and 2 of 32 saddles came out over 4 kJ/mol lower. The largest fall in a barrier was 41 kJ/mol (13%). The reaction enthalpies moved by a mean of 0.1 kJ/mol (0.04%). That leaves out 1 whose repeat hadn't ended.", "doubts": ["Some of these results are doubtful; see the notes after them."], "products_less_reactants": {"enthalpy_at_298_K_kJ_per_mol": {"ωB97M-V": 292.5, "PBE0-D3(BJ)": 272.6, "r²SCAN-D4": 260.8, "ωB97M(2)": 295.4, "CCSD(T)": 285.1}, "agreement": "The 5 values agree on its sign. They span 35 kJ/mol, or 12% of ωB97M-V's.", "its_parts_kJ_per_mol": {"ωB97M-V electronic energy": 299.5, "spin–orbit shift": 0.0, "PBE0-D3(BJ) zero-point energy": -8.5, "heating to 298 K": 1.5}, "PBE0-D3(BJ)_entropy_at_298_K_J_per_mol_K": 182, "ωB97M-V_Gibbs_energy_at_1_bar_kJ_per_mol": {"298 K": 238, "500 K": 201, "700 K": 164}, "D3(BJ)_dispersion's_part_of_PBE0's_value_kJ_per_mol": 23.8}, "the_broken_bond_in_PBE0-D3(BJ)": {"ligand": "allyl", "binds": "by 3 of its 3 possible donor atoms", "distances_Å": {"Hf–C": [2.325, 2.525, 2.699]}, "sum_of_those_bonds'_orders": 0.95, "ligand's_intrinsic_charge_e": -0.4, "ligand's_Bader_charge_e": -0.59, "electronic_energy_to_part_the_unrelaxed_fragments_kJ_per_mol": 343, "their_relaxation_afterwards_kJ_per_mol": {"the rest": -33, "the ligand": -31}}, "ceilings_on_the_rate": {"method": "A rough ceiling, as no path was searched: the equilibrium constant, times the rate at which the two products would rejoin if every collision of hard spheres 5 Å across did so, and at most kT/h. A barrier to rejoining, a change of spin or the need to line up makes the real rate lower, perhaps by powers of ten. It's the forward rate alone, in the high-pressure limit, so a small molecule at a reactor's pressure can be far slower, and a surface far faster. The rates aren't checked against measurements, and an error of 10 kJ/mol changes one 8-fold at 300 °C. The methods share their entropies, whose error can be tenfold too, and isn't in the spread.", "200 °C": {"log10_of_the_rate_per_s": {"ωB97M-V": -12.9, "PBE0-D3(BJ)": -10.7, "r²SCAN-D4": -9.4, "ωB97M(2)": -13.2, "CCSD(T)": -12.1}, "spread_across_methods_in_powers_of_ten": 3.8, "in_ωB97M-V": {"set_by": "the products' parting", "ΔH_kJ_per_mol": 291, "log10_of_the_prefactor_of_exp(−ΔH/RT)_per_s": 19.2}}, "300 °C": {"log10_of_the_rate_per_s": {"ωB97M-V": -7.3, "PBE0-D3(BJ)": -5.5, "r²SCAN-D4": -4.4, "ωB97M(2)": -7.6, "CCSD(T)": -6.6}, "spread_across_methods_in_powers_of_ten": 3.2, "in_ωB97M-V": {"set_by": "the products' parting", "ΔH_kJ_per_mol": 289, "log10_of_the_prefactor_of_exp(−ΔH/RT)_per_s": 19.1}}, "400 °C": {"log10_of_the_rate_per_s": {"ωB97M-V": -3.4, "PBE0-D3(BJ)": -1.8, "r²SCAN-D4": -0.9, "ωB97M(2)": -3.6, "CCSD(T)": -2.8}, "spread_across_methods_in_powers_of_ten": 2.7, "in_ωB97M-V": {"set_by": "the products' parting", "ΔH_kJ_per_mol": 288, "log10_of_the_prefactor_of_exp(−ΔH/RT)_per_s": 19.0}}}, "species": [{"species": "Hf(allyl)(NMe2)3", "name": "(allyl)tris(dimethylamido)hafnium", "formula": "C9H23HfN3", "spin": "singlet", "starts_relaxed": {"by the learned potential": 32, "by DFT, until clearly higher": 3}, "in_PBE0-D3(BJ)": {"bonds_to_the_centre": [{"ligand": "allyl", "count": 1, "binds": "by 3 of its 3 possible donor atoms", "distances_Å": {"Hf–C": [2.325, 2.525, 2.699]}, "sum_of_those_bonds'_orders": 0.95, "ligand's_intrinsic_charge_e": -0.4}, {"ligand": "NMe2", "count": 1, "distances_Å": {"Hf–N": 2.019}, "bond_order": 1.03, "relaxed_force_constant_N_per_m": 314, "ligand's_intrinsic_charge_e": -0.29}, {"ligand": "NMe2", "count": 2, "distances_Å": {"Hf–N": 2.038}, "bond_order": 0.95, "relaxed_force_constant_N_per_m": 291, "ligand's_intrinsic_charge_e": -0.33}], "angles_degrees": {"N–Hf–N": [101, 105, 111], "N–Hf–allyl": [102, 108, 130]}, "centre's_charge_e": {"intrinsic": 1.34, "Bader": 2.38}, "dipole_moment_D": 0.37, "highest_filled_level_eV": -5.53, "orbital_gap_eV": 4.98, "zero_point_energy_kJ_per_mol": 821.9, "entropy_at_298_K_J_per_mol_K": 609, "strongest_harmonic_infrared_bands_[cm⁻¹,km/mol]": [[870, 145], [988, 326], [2958, 332], [2964, 278], [2989, 198]], "atoms_Å": "Hf 0.000 0.000 0.000; C -0.345 -2.283 0.275; C 0.433 -2.310 -0.923; C 1.698 -1.822 -1.040; H 0.193 -2.469 1.206; H -1.330 -2.733 0.250; H -0.099 -2.525 -1.850; H 2.312 -1.641 -0.161; H 2.187 -1.740 -2.000; C 1.171 0.122 2.746; N 1.296 0.644 1.407; C 2.354 1.613 1.287; H 0.990 0.921 3.480; H 2.075 -0.417 3.064; H 0.332 -0.578 2.819; H 3.332 1.177 1.538; H 2.412 1.992 0.266; H 2.199 2.469 1.960; C -2.183 1.407 1.800; N -1.806 0.742 0.583; C -2.928 0.565 -0.303; H -1.318 1.547 2.450; H -2.939 0.840 2.365; H -2.613 2.401 1.602; H -2.618 0.092 -1.241; H -3.394 1.526 -0.569; H -3.712 -0.068 0.139; C 0.048 2.432 -1.677; N 0.287 1.008 -1.757; C 0.618 0.628 -3.104; H 0.941 3.010 -1.958; H -0.768 2.749 -2.343; H -0.229 2.730 -0.661; H 1.561 1.085 -3.440; H 0.724 -0.452 -3.195; H -0.160 0.948 -3.813"}}, {"species": "Hf(NMe2)3", "name": "tris(dimethylamido)hafnium", "formula": "C6H18HfN3", "spin": "doublet", "⟨S²⟩_in_ωB97M-V": 0.752, "starts_relaxed": {"by the learned potential": 32, "by DFT, until clearly higher": 1}, "in_PBE0-D3(BJ)": {"bonds_to_the_centre": [{"ligand": "NMe2", "count": 3, "distances_Å": {"Hf–N": 2.024}, "bond_order": 1.01, "relaxed_force_constant_N_per_m": 302, "ligand's_intrinsic_charge_e": -0.33}], "angles_degrees": {"N–Hf–N": [120]}, "centre's_charge_e": {"intrinsic": 0.98, "Bader": 1.86}, "centre's_intrinsic_spin_population": 1.04, "dipole_moment_D": 0.32, "highest_filled_level_eV": -4.0, "orbital_gap_eV": 3.04, "zero_point_energy_kJ_per_mol": 639.5, "entropy_at_298_K_J_per_mol_K": 534, "strongest_harmonic_infrared_bands_[cm⁻¹,km/mol]": [[984, 354], [1293, 151], [2971, 678], [3010, 225], [3069, 131]], "atoms_Å": "Hf 0.000 0.000 0.000; C 2.575 1.302 -0.858; N 1.780 0.101 -0.957; C 2.414 -0.897 -1.779; H 2.723 1.781 -1.837; H 3.569 1.097 -0.437; H 2.100 2.036 -0.198; H 3.382 -1.215 -1.366; H 2.600 -0.523 -2.796; H 1.783 -1.784 -1.875; C -2.120 1.656 1.350; N -0.992 1.705 0.450; C -0.739 3.041 -0.024; H -1.969 2.306 2.224; H -3.052 1.972 0.860; H -2.275 0.643 1.735; H 0.094 3.054 -0.732; H -1.612 3.456 -0.546; H -0.493 3.728 0.798; C -0.179 -3.003 0.102; N -0.945 -1.782 0.170; C -2.350 -2.036 0.350; H 0.892 -2.793 0.006; H -0.301 -3.609 1.011; H -0.474 -3.627 -0.754; H -2.553 -2.567 1.292; H -2.920 -1.104 0.363; H -2.756 -2.652 -0.465"}}, {"species": "allyl", "name": "allyl radical", "formula": "C3H5", "smiles": "[CH2]C=C", "spin": "doublet", "⟨S²⟩_in_ωB97M-V": 0.783}], "notes_on_the_results": {"doubts": ["The DFT code warned of allyl in CCSD(T) (reference not lowest), so that method's value is less sure."]}, "run_times": ["search over shapes, conformers and spins, with the learned potential OrbMol-v2, 3 runs (8 to 36 atoms): 24 to 452 s each on 4 vCPUs (AMD EPYC).", "PBE0-D3(BJ) relaxations and vibrations, in the DFT code, 2 runs (28 to 36 atoms): 367 to 1,423 s each on 16 vCPUs (AMD EPYC).", "single points in four functionals, with PBE0's charges and bond orders, in the DFT code, 2 runs (28 to 36 atoms): 234 to 394 s each on 16 vCPUs (AMD EPYC).", "PBE0-D3(BJ) relaxations and vibrations, in the DFT code (8 atoms): 36 s on 4 vCPUs (AMD EPYC).", "single points in four functionals, with PBE0's charges and bond orders, in the DFT code (8 atoms): 14 s on 4 vCPUs (AMD EPYC).", "PBE0 single points without and with spin–orbit coupling, in the DFT code (36 atoms): 49 s on 16 vCPUs (AMD EPYC).", "CCSD(T) in a triple-zeta basis, and MP2 in a quadruple-zeta one, in the DFT code (36 atoms): 89 s on one H200.", "PBE0 single points without and with spin–orbit coupling, in the DFT code (28 atoms): 122 s on 8 vCPUs (AMD EPYC).", "CCSD(T) in a triple-zeta basis, and MP2 in a quadruple-zeta one, in the DFT code (28 atoms): 174 s on one H100.", "PBE0 single points without and with spin–orbit coupling, in the DFT code (8 atoms): 6 s on 4 vCPUs (AMD EPYC).", "CCSD(T) in a triple-zeta basis, and MP2 in a quadruple-zeta one, in the DFT code, 2 runs (8 atoms): 27 to 34 s each on 8 vCPUs (AMD EPYC).", "PBE0-D3(BJ) single points of the two unrelaxed fragments, in the DFT code (28 atoms): 33 s on 16 vCPUs (AMD EPYC)."]}